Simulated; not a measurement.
{"fragment": "EtCp", "formula": "C7H9", "abbreviations": {"EtCp": "ethylcyclopentadienyl, C7H9"}, "face": "CoAl(110)", "about": "Part of a network of reactions for the thermal atomic layer deposition of CoAl on itself. The slab was cut from the crystal at rev-vdW-DF2's lattice (a = 2.839 Å), and is 6.2 Å thick, with its lowest 50% of atoms held and Al and Co outermost. It's the face that NiAl and RhAl have lowest in rev-vdW-DF2, and its surface energy is 5% above that of CoAl's own lowest, (210), at the middle of the film's range of chemical potentials. In rev-vdW-DF2's tests of this slab with Cl, CO and an adatom, a finer k-mesh than the energies' moved an energy of adsorption by up to 0.02 eV (0.8%), a wider cell (where the site was the same) by 0.006 eV (0.3%), and more held layers by 0.04 eV (1.9%), where the percentages are of those energies' mean size. The clean slab has no moment in rev-vdW-DF2, but r²SCAN+rVV10 has a magnetic state that is 41 meV an atom lower, which isn't used.", "method": "Plane-wave PAW DFT. rev-vdW-DF2 made the structures and vibrations, from starts that learned potentials proposed, and r²SCAN+rVV10, optB88-vdW and RPBE are single points on those structures. optB88-vdW is close kin to rev-vdW-DF2, so their agreement shows little, and RPBE has no dispersion, so it binds large fragments too weakly. A star marks what is adsorbed. Each fragment is alone in its cell on a clean face, where a film that grows is crowded and rough. Energies are electronic, with no zero-point energy unless they say so. The slab is Al32Co32, with its lowest 32 atoms held, in a cell of 0.91 nm² by 25 Å, with a dipole correction. Its k-mesh is 2×2 shifted for structures and 3×3 shifted for energies, which are extrapolated from a Gaussian smearing of 0.2 eV. Each energy had a search for lower electronic states. rev-vdW-DF2's also tested for a magnet, and the other methods have spin only where it found one. Free molecules and solids were relaxed in rev-vdW-DF2 too, in cells and meshes of their own, and each method has one cutoff for them and the slab. Atoms count as bonded within 1.22 times the sum of their covalent radii plus 0.1 Å, and hollows of different stacking aren't told apart. Wavenumbers are with the slab held still, so by the reduced mass the stretch of a bond to one of its atoms is too low, by up to about half where that atom is much the lighter.", "search": "The learned potential PET-MAD relaxed 112 starts, which were made by docking it at random sites. It then tried 96 changes to the lowest. Another learned potential relaxed 144 more starts. DFT relaxed 5 of the proposed structures.", "known_errors": ["Against 9 binding energies of H, O and small molecules on Ru, Rh and Ir, derived from measurements, the mean absolute error was 0.33 eV (29% of the mean size) in rev-vdW-DF2, 0.49 (43%) in r²SCAN+rVV10, 0.33 (29%) in optB88-vdW and 0.29 (25%) in RPBE. In rev-vdW-DF2, all of them were too strong. RPBE's error is mostly that of NH₃ and two alkanes, which it binds too weakly or not at all. In rev-vdW-DF2, 7 differences between them of over 0.2 eV (0.61 on average) were 25% off, and 100% had the right sign. So rev-vdW-DF2 missed our pass mark (0.2 eV and 25%, with differences under 50% off and 85% right in sign). Trends between faces are barely tested. No measured case had a halogen, a precursor or a large ligand, or was on Mo or a compound.", "A random 75 early fragments were searched again, about three times as hard and from another seed. In rev-vdW-DF2 that found a state over 0.1 eV lower (3% of a mean formation energy) in 6 of them, by at most 0.8 eV. The larger ones among them had had about 50 to 65 starts on PET-MAD, where later ones have 112."], "first_starts_that_became_something_else_on_PET-MAD": {"cyclo[C(CH2CH3)CCHCHCH]* + H*": 3, "[CH3][CH2][C]1[CH][CH]2[CH][CH]12*": 1, "cyclo[C(CH2CH3)CHCCCH]* + 2 H*": 1}, "formation_energy_eV": {"reaction": "7 CH4(g) → (EtCp)* + 9.5 H2(g)", "rev-vdW-DF2": 5.6, "r²SCAN+rVV10": 6.33, "optB88-vdW": 5.67, "RPBE": 7.88, "range": "2.28 eV, 36% of their mean size (0.73 eV without RPBE)", "signs": "agree"}, "in_rev-vdW-DF2": {"bonded": "C to 1 Co (×2); C to 1 Al and 1 Co", "bonds_to_the_slab_Å": {"C11–Co(s)": [2.05], "C13–Co(s)": [2.24], "C13–Al(s)": [2.38], "C15–Co(s)": [2.09]}, "own_bonds_Å": {"C1–C5": 1.53, "C5–C8": 1.49, "C8–C9": 1.38, "C9–C11": 1.46, "C11–C13": 1.48, "C8–C15": 1.47, "C13–C15": 1.47}, "bader_charge_e": -0.72, "bader_charges_e": {"C1": 0.03, "C5": 0.04, "C8": -0.09, "C9": -0.16, "C11": -0.15, "C13": -0.34, "C15": -0.16}, "work_function_eV": {"clean": 5.0, "with_it": 4.2}, "d_band_centre_of_the_bonded_atoms_when_clean_eV": -0.72, "largest_move_of_a_slab_atom_Å": 0.19, "wavenumbers_cm-1": "51 67 73 93 130 193 235 268 280 342 427 565 571 611 733 747 761 794 823 880 911 959 973 991 1028 1050 1054 1142 1195 1245 1254 1272 1283 1347 1361 1387 1443 1452 1495 2764 2921 2927 2936 2996 3013 3046 3062 3106", "poses_and_their_eV_above_it_on_the_structures_mesh": [["C to 1 Co (×2); C to 1 Al and 1 Co", 0.0], ["C to 1 Al; C to 1 Co (×2); C to 1 Al and 1 Co (×2)", 0.02]], "structure_Å": "C1 0.00 0.00 3.74; H2 -0.25 1.00 4.12; H3 -0.05 -0.70 4.59; H4 -0.78 -0.29 3.02; C5 1.38 0.00 3.09; H6 2.15 0.35 3.79; H7 1.38 0.75 2.27; C8 1.81 -1.32 2.54; C9 1.06 -2.48 2.45; H10 0.02 -2.57 2.75; C11 1.87 -3.59 1.95; H12 1.75 -4.58 2.41; C13 3.22 -3.03 1.74; H14 4.08 -3.61 2.10; C15 3.17 -1.60 2.04; H16 4.02 -1.06 2.46; Co(s) 1.89 -3.95 -0.07; Al(s) 4.40 -4.00 -0.09; Co(s) 3.49 -1.67 -0.02"}, "run_times": ["a search for a fragment's poses with the learned potential PET-MAD (80 atoms): 745 s on 16 vCPUs (Intel Xeon).", "relaxations with a learned potential, and not DFT (80 atoms): 16 s on one shared H100.", "rev-vdW-DF2 relaxation of a slab, 6 runs (64 to 80 atoms): 17 to 486 s each on 16 vCPUs (AMD EPYC, Intel Xeon).", "rev-vdW-DF2 single point on a slab, with a search for lower electronic states, 3 runs (64 to 80 atoms): 11 to 233 s each on 16 vCPUs (AMD EPYC).", "r²SCAN+rVV10 single point on a slab, with a search for lower electronic states, 2 runs (64 to 80 atoms): 66 to 79 s each on 16 vCPUs (AMD EPYC).", "optB88-vdW single point on a slab, with a search for lower electronic states, 2 runs (64 to 80 atoms): 23 to 29 s each on 16 vCPUs (AMD EPYC).", "RPBE single point on a slab, with a search for lower electronic states, 2 runs (64 to 80 atoms): 18 to 56 s each on 16 vCPUs (AMD EPYC, Intel Xeon).", "rev-vdW-DF2 force constants of an adsorbate by finite differences in the DFT code, 3 runs (80 atoms): 275 to 372 s each on 16 vCPUs (AMD EPYC)."]}